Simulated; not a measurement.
{"series": "A free film of a compound in the phase monoclinic (P2₁/c) with (-111) faces, 5 layers of cations thick, at its crystal's own lattice, bare", "what_changes": "the compound", "about": "These values are gathered from the members' own records, and the series may have further members that aren't given here. A pair of members is compared in the methods that have both. The methods disagree on it if two put it in opposite orders, each by more than any stated margin, and it's otherwise too close to tell if one is within that margin. Signs are counted likewise. A percentage is null where the mean size is within the margin. Agreement between methods doesn't show that they're right.", "quantities": [{"quantity": "the mean surface energy of its two faces, in J/m²", "methods_and_checks": ["Single points, in VASP unless another code is named, on r²SCAN+rVV10 structures that the learned potential PET-MAD searched, at 0 K with static nuclei. One-shot HSE06 is HSE06's energy and levels on r²SCAN+rVV10's orbitals, without self-consistency. r²SCAN+rVV10's bare surface energies, as means over Wulff shapes, against 17 measured on oxides, nearly all by calorimetry on powders: 28% off on average (our mark is 25%), and 7 are too large in size; the changes between them are 79% off (mark 50%), and 37 of 49 go the right way. This missed our marks. The measurements disagree too: monoclinic ZrO2 has 3.45 J/m² by its heat of solution (Radha et al., 2009), and 1.93 by that of adsorbing water (Drazin and Castro, 2015). r²SCAN+rVV10's shifts of the outer atoms, against 18 from diffraction on TiO2, Al2O3, MgO and ZnO: 64% off on average (our mark is 40%), and 12 are too large in size; 16 of 18 have the right sign. This missed our marks. A search with twice the effort, from another seed, found a lower form, by over 0.02 J/m², in 0 of 40 bare films that keep their phase. The largest gain was 0.00 J/m², or 0% of their mean surface energy. The records give the forms so found, but a film with no such start may have missed as much."], "members": [{"member": "HfO2", "r²SCAN+rVV10": 1.505, "r²SCAN": 1.263, "PBEsol": 1.178, "LDA": 1.396, "one-shot HSE06": 1.13}, {"member": "ZrO2", "r²SCAN+rVV10": 1.363, "r²SCAN": 1.14, "PBEsol": 1.082, "LDA": 1.294, "one-shot HSE06": 1.044}, {"member": "Hf0.5Zr0.5O2", "r²SCAN+rVV10": 1.429, "r²SCAN": 1.196, "PBEsol": 1.127, "LDA": 1.342, "one-shot HSE06": 1.082}], "agreement": {"margin": 0.02, "all methods": {"on_each_member's_sign": {"agree": 3, "disagree": 0}, "on_each_pair's_order": {"agree": 3, "disagree": 0}}, "r²SCAN against r²SCAN+rVV10": {"on_each_member's_sign": {"agree": 3, "disagree": 0}, "on_each_pair's_order": {"agree": 3, "disagree": 0}, "mean_difference": -0.233, "mean_absolute_difference_as_percent_of_the_mean_size": 16.2, "mean_absolute_difference_in_changes_between_members_as_percent_of_their_mean_size": 13.4}, "PBEsol against r²SCAN+rVV10": {"on_each_member's_sign": {"agree": 3, "disagree": 0}, "on_each_pair's_order": {"agree": 3, "disagree": 0}, "mean_difference": -0.303, "mean_absolute_difference_as_percent_of_the_mean_size": 21.2, "mean_absolute_difference_in_changes_between_members_as_percent_of_their_mean_size": 32.4}, "LDA against r²SCAN+rVV10": {"on_each_member's_sign": {"agree": 3, "disagree": 0}, "on_each_pair's_order": {"agree": 3, "disagree": 0}, "mean_difference": -0.0883, "mean_absolute_difference_as_percent_of_the_mean_size": 6.2, "mean_absolute_difference_in_changes_between_members_as_percent_of_their_mean_size": 28.2}, "one-shot HSE06 against r²SCAN+rVV10": {"on_each_member's_sign": {"agree": 3, "disagree": 0}, "on_each_pair's_order": {"agree": 3, "disagree": 0}, "mean_difference": -0.347, "mean_absolute_difference_as_percent_of_the_mean_size": 24.2, "mean_absolute_difference_in_changes_between_members_as_percent_of_their_mean_size": 39.4}}}, {"quantity": "the film's energy over the compound's usual crystal, in meV per cation", "methods_and_checks": ["Single points, in VASP unless another code is named, on r²SCAN+rVV10 structures that the learned potential PET-MAD searched, at 0 K with static nuclei. One-shot HSE06 is HSE06's energy and levels on r²SCAN+rVV10's orbitals, without self-consistency. r²SCAN+rVV10's bare surface energies, as means over Wulff shapes, against 17 measured on oxides, nearly all by calorimetry on powders: 28% off on average (our mark is 25%), and 7 are too large in size; the changes between them are 79% off (mark 50%), and 37 of 49 go the right way. This missed our marks. The measurements disagree too: monoclinic ZrO2 has 3.45 J/m² by its heat of solution (Radha et al., 2009), and 1.93 by that of adsorbing water (Drazin and Castro, 2015). r²SCAN+rVV10's shifts of the outer atoms, against 18 from diffraction on TiO2, Al2O3, MgO and ZnO: 64% off on average (our mark is 40%), and 12 are too large in size; 16 of 18 have the right sign. This missed our marks. A search with twice the effort, from another seed, found a lower form, by over 0.02 J/m², in 0 of 40 bare films that keep their phase. The largest gain was 0.00 J/m², or 0% of their mean surface energy. The records give the forms so found, but a film with no such start may have missed as much."], "members": [{"member": "HfO2", "r²SCAN+rVV10": 409.1, "r²SCAN": 343.3, "PBEsol": 320.4, "LDA": 379.7, "one-shot HSE06": 307.3}, {"member": "ZrO2", "r²SCAN+rVV10": 377.4, "r²SCAN": 315.8, "PBEsol": 299.7, "LDA": 358.3, "one-shot HSE06": 289.1}, {"member": "Hf0.5Zr0.5O2", "r²SCAN+rVV10": 392.1, "r²SCAN": 328.3, "PBEsol": 309.2, "LDA": 368.2, "one-shot HSE06": 297.0}], "agreement": {"margin": 3.0, "all methods": {"on_each_member's_sign": {"agree": 3, "disagree": 0}, "on_each_pair's_order": {"agree": 3, "disagree": 0}}, "r²SCAN against r²SCAN+rVV10": {"on_each_member's_sign": {"agree": 3, "disagree": 0}, "on_each_pair's_order": {"agree": 3, "disagree": 0}, "mean_difference": -63.7, "mean_absolute_difference_as_percent_of_the_mean_size": 16.2, "mean_absolute_difference_in_changes_between_members_as_percent_of_their_mean_size": 13.2}, "PBEsol against r²SCAN+rVV10": {"on_each_member's_sign": {"agree": 3, "disagree": 0}, "on_each_pair's_order": {"agree": 3, "disagree": 0}, "mean_difference": -83.1, "mean_absolute_difference_as_percent_of_the_mean_size": 21.2, "mean_absolute_difference_in_changes_between_members_as_percent_of_their_mean_size": 34.7}, "LDA against r²SCAN+rVV10": {"on_each_member's_sign": {"agree": 3, "disagree": 0}, "on_each_pair's_order": {"agree": 3, "disagree": 0}, "mean_difference": -24.1, "mean_absolute_difference_as_percent_of_the_mean_size": 6.1, "mean_absolute_difference_in_changes_between_members_as_percent_of_their_mean_size": 32.5}, "one-shot HSE06 against r²SCAN+rVV10": {"on_each_member's_sign": {"agree": 3, "disagree": 0}, "on_each_pair's_order": {"agree": 3, "disagree": 0}, "mean_difference": -95.1, "mean_absolute_difference_as_percent_of_the_mean_size": 24.2, "mean_absolute_difference_in_changes_between_members_as_percent_of_their_mean_size": 42.6}}}, {"quantity": "the film's gap, in eV", "methods_and_checks": ["Single points, in VASP unless another code is named, on r²SCAN+rVV10 structures that the learned potential PET-MAD searched, at 0 K with static nuclei. One-shot HSE06 is HSE06's energy and levels on r²SCAN+rVV10's orbitals, without self-consistency. The crystals' ionisation energies in HSE06, one-shot or self-consistent, against 9 from photoemission on oxides and GaN: 7% off on average (our mark is 10%), and 3 are too large in size; the changes between them are 71% off (mark 50%), and 24 of 27 go the right way. This missed our marks. A search with twice the effort, from another seed, found a lower form, by over 0.02 J/m², in 0 of 40 bare films that keep their phase. The largest gain was 0.00 J/m², or 0% of their mean surface energy. The records give the forms so found, but a film with no such start may have missed as much. One-shot gaps are wider than self-consistent ones by 10% in TiO2, 32% in CeO2, and within 5% of them in our other compounds that had both."], "members": [{"member": "HfO2", "r²SCAN+rVV10": 4.22, "one-shot HSE06": 5.44}, {"member": "ZrO2", "r²SCAN+rVV10": 3.92, "one-shot HSE06": 5.11}, {"member": "Hf0.5Zr0.5O2", "r²SCAN+rVV10": 3.98, "one-shot HSE06": 5.18}], "agreement": {"margin": 0.05, "one-shot HSE06 against r²SCAN+rVV10": {"on_each_member's_sign": {"agree": 3, "disagree": 0}, "on_each_pair's_order": {"agree": 3, "disagree": 0}, "mean_difference": 1.2, "mean_absolute_difference_as_percent_of_the_mean_size": 29.8, "mean_absolute_difference_in_changes_between_members_as_percent_of_their_mean_size": 10.0}}}, {"quantity": "the crystal's ionisation energy through the film's faces, as their mean, in eV", "methods_and_checks": ["Single points, in VASP unless another code is named, on r²SCAN+rVV10 structures that the learned potential PET-MAD searched, at 0 K with static nuclei. One-shot HSE06 is HSE06's energy and levels on r²SCAN+rVV10's orbitals, without self-consistency. The crystals' ionisation energies in HSE06, one-shot or self-consistent, against 9 from photoemission on oxides and GaN: 7% off on average (our mark is 10%), and 3 are too large in size; the changes between them are 71% off (mark 50%), and 24 of 27 go the right way. This missed our marks. A search with twice the effort, from another seed, found a lower form, by over 0.02 J/m², in 0 of 40 bare films that keep their phase. The largest gain was 0.00 J/m², or 0% of their mean surface energy. The records give the forms so found, but a film with no such start may have missed as much. One-shot gaps are wider than self-consistent ones by 10% in TiO2, 32% in CeO2, and within 5% of them in our other compounds that had both."], "members": [{"member": "HfO2", "r²SCAN+rVV10": 7.28, "one-shot HSE06": 8.02}, {"member": "ZrO2", "r²SCAN+rVV10": 7.16, "one-shot HSE06": 7.89}, {"member": "Hf0.5Zr0.5O2", "r²SCAN+rVV10": 7.21, "one-shot HSE06": 7.94}], "agreement": {"margin": 0.05, "one-shot HSE06 against r²SCAN+rVV10": {"on_each_member's_sign": {"agree": 3, "disagree": 0}, "on_each_pair's_order": {"agree": 2, "disagree": 0, "too_close_to_tell": 1}, "mean_difference": 0.733, "mean_absolute_difference_as_percent_of_the_mean_size": 10.2, "mean_absolute_difference_in_changes_between_members_as_percent_of_their_mean_size": 8.3}}}, {"quantity": "the mean surface stress, in N/m", "methods_and_checks": ["Single points, in VASP unless another code is named, on r²SCAN+rVV10 structures that the learned potential PET-MAD searched, at 0 K with static nuclei. One-shot HSE06 is HSE06's energy and levels on r²SCAN+rVV10's orbitals, without self-consistency. It hasn't been checked against measurements. A search with twice the effort, from another seed, found a lower form, by over 0.02 J/m², in 0 of 40 bare films that keep their phase. The largest gain was 0.00 J/m², or 0% of their mean surface energy. The records give the forms so found, but a film with no such start may have missed as much."], "members": [{"member": "HfO2", "r²SCAN+rVV10": 3.19}, {"member": "ZrO2", "r²SCAN+rVV10": 2.88}, {"member": "Hf0.5Zr0.5O2", "r²SCAN+rVV10": 3.01}]}]}